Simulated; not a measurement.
{"formula": "Al2O3", "space_group": "Pbcn", "property": "Bader charges", "method": {"name": "r²SCAN, with Bader's analysis of the density", "program": "our DFT code", "known_error": "In our tests on over 100 crystals, our DFT code's and VASP's mean charges of an element differed by 0.01 e in the median, and by about 0.3 e at most, in perchlorates, where our DFT code's match a calculation with all the electrons."}, "notes": ["A Bader charge is not an oxidation state: in a salt it's usually smaller, and in an alloy it also counts how the atoms share the space.", "Our own script averages the atoms' charges, and gives any maximum of the density on a bond between two like atoms of a non-metal or metalloid to those atoms.", "The remaining notes are on the crystal's structure and ground state.", "The gap in r²SCAN is typically 20 to 30% too narrow, by our tests."], "structure": {"cell": {"a": 7.018, "b": 4.798, "c": 4.939}, "sites": [["Al", "8d", 0.1093, 0.2479, 0.031], ["O", "4c", 0, 0.9501, 0.25], ["O", "8d", 0.1541, 0.393, 0.3981]], "relaxed_in": "r²SCAN", "starting_structure": "a calculated one from the Materials Project"}, "values": {"mean_charges_e": {"Al": 2.59, "O": -1.72}, "mean_basin_volumes_Å3": {"Al": 3.2, "O": 11.7}}, "ground_state": {"method": "r²SCAN", "program": "our DFT code", "energy_above_hull_meV_per_atom": 101, "magnetic_order": "none"}, "notes_on_the_results": {"notes": ["The remaining notes are on the crystal's structure and ground state.", "The crystal lies 101 meV per atom above another structure of this formula, a measured one (COD 2300448) in space group R-3c."]}, "run_times": {"this_property": ["Our DFT code, r²SCAN single point with Bader charges (20 atoms, 240 k-points): 22 s on 4 vCPUs (AMD EPYC)."]}}